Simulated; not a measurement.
{"formula": "CuNiSbS4", "space_group": "Imma", "property": "Mössbauer parameters", "of": {"nucleus": "121Sb"}, "method": {"name": "r²SCAN", "program": "dft", "known_error": "In our tests its isomer shifts missed 16 measured ones by 0.5 mm/s on average, and its quadrupole couplings missed 83 measured ones of various elements, three of them Sb's, by 10% in the median."}, "notes": ["The parameters are for atoms at rest. Velocities are for the γ ray of 37.13 keV. The coupling is eQVzz, for the ground level's tabulated quadrupole moment Q of −543 mb (Stone, IAEA, INDC(NDS)-0833, 2021).", "The hyperfine field rests on the calculated magnetic order, leaves out its orbital and dipolar parts, and isn't given as a value. At Sb in Pd₂MnSb it was 15% too large (Phys. Rev. C 13, OSTI 7362589).", "The isomer shift is against InSb, from the density at the nucleus by a straight line that is fitted to the measured shifts of 16 sites. In our tests that line put InSb itself at +0.47 mm/s, and not at zero. How well it ranks similar crystals hasn't been tested.", "Spin–orbit coupling is left out, which can move the gradients at and beside Sb. In our tests it moved some heavy elements' by next to nothing, and Bi's in Bi₂Se₃ by over half.", "The gradients are those of the magnetic state, whose order, uneven filling of the orbitals or slight distortion can give a site a gradient or an asymmetry that the structure's symmetry forbids.", "The remaining notes are on the crystal's structure and ground state.", "r²SCAN can choose the wrong magnetic order, or give one to a crystal that really has none."], "caution": "The crystal's structure or ground state is in some doubt; see the notes after the results.", "values": {"sites": {"Sb": {"isomer_shift_mm_per_s": 0.41, "quadrupole_coupling_mm_per_s": 4.23, "Vzz_1e21_V_per_m2": -9.64, "asymmetry": 0.24, "Vzz_axis": "towards a neighbouring S", "contact_hyperfine_field_T": null}}}, "structure": {"cell": {"a": 7.115, "b": 7.276, "c": 10.009}, "sites": [["Cu", "4e", 0, 0.25, 0.6464], ["Ni", "4c", 0.25, 0.25, 0.25], ["Sb", "4a", 0, 0, 0], ["S", "8h", 0, 0.0248, 0.2478], ["S", "8i", 0.2456, 0.25, 0.4927]], "relaxed_in": "r²SCAN", "starting_structure": "a calculated one from the Alexandria database"}, "ground_state": {"method": "r²SCAN", "program": "dft", "energy_above_hull_meV_per_atom": 25, "magnetic_order": "antiferromagnetic"}, "notes_on_the_results": {"notes": ["At Sb the calculation gives a contact hyperfine field of zero.", "By Löwdin's projections, Sb's valence shell holds 1.50 s and 2.44 p electrons, of which the p orbital along the axis of Vzz holds 0.83 electrons, and the two across it 0.80 each on average. These counts move charge from anions to cations, so they compare only between sites with like neighbours, and to about 0.03 electron. In our tests an imbalance of under 0.2 electron followed the gradient poorly. In a few test crystals an s electron was worth about −19 mm/s of shift, and a p electron +1.", "The remaining notes are on the crystal's structure and ground state.", "The ground state's band edges weren't searched for again with spin–orbit coupling, so its gap with that may be too wide.", "Calculated moments can open a gap as narrow as this crystal's in one that is really a metal, as r²SCAN's do in TaSe₂, though a real gap may also be wider."]}, "run_times": {"this_property": ["r²SCAN single point with electric field gradients (28 atoms, 72 k-points, spin-polarised): 44 s on 16 vCPUs (AMD EPYC).", "r²SCAN single point (28 atoms, 72 k-points, spin-polarised): 95 s on 16 vCPUs (Intel Xeon).", "Together these used 37 vCPU-minutes."]}}